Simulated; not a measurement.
{"formula": "Ag3Ga2AlSe6", "space_group": "I-4", "property": "surface energy and band edges", "of": {"face": "(1 0 3)", "terminations": ["3 Se, with GaAl2 at 0.48 Å beneath it as cut", "3 Ag, with 3 Se at 0.65 Å, 3 Ag at 1.32 Å, 3 Se at 2.16 Å and 3 Ga at 2.64 Å beneath it as cut"]}, "method": {"name": "r²SCAN on a slab, with HSE06 for the band edges that are marked so", "program": "dft", "known_error": "In our tests on ten faces, ionisation energies were on average 0.4 eV off in HSE06 and 0.8 in r²SCAN, and up to 1.1 and 1.7 too low (MgO), and seven faces' affinities 0.3 and 0.4 eV off on average, and up to 0.9 and 1.2; the surface energy is untested."}, "notes": ["The cut breaks 8.0 Ag–Se (2.65 to 2.66 Å), 1.8 Al–Se (2.40 Å) and 0.9 Ga–Se (2.42 Å) bonds per nm², for the two new faces together.", "The slab's two sides differ, so its energy and stress are their means, and any pair of numbers is in the order of the terminations.", "The slab is bare and stoichiometric. A learned potential (PET-OMat) chose its cut and starting positions, from which r²SCAN relaxed it, with its middle held. A reconstruction may have been missed.", "The remaining notes are on the crystal's structure and ground state.", "r²SCAN puts Cu's and Ag's filled d levels too high, so such a compound's gap is typically 0.6 to 1.1 eV too narrow, and can close."], "caution": "Some of these results are doubtful; see the notes after them.", "structure": {"cell": {"a": 6.013, "c": 32.902}, "sites": [["Ag", "2a", 0, 0, 0], ["Ag", "2c", 0, 0.5, 0.25], ["Ag", "4e", 0, 0, 0.3341], ["Ag", "4f", 0, 0.5, 0.5832], ["Ga", "2b", 0, 0, 0.5], ["Ga", "2d", 0, 0.5, 0.75], ["Ga", "4e", 0, 0, 0.1667], ["Al", "4f", 0, 0.5, 0.0832], ["Se", "8g", 0.2147, 0.2506, 0.1244], ["Se", "8g", 0.2151, 0.251, 0.4581], ["Se", "8g", 0.2182, 0.2505, 0.7918]], "relaxed_in": "r²SCAN", "starting_structure": "a guess, made by putting other elements into another crystal's structure, and relaxing or resizing it with learned potentials", "slab": {"atoms": 72, "thickness_A": 15.8, "surface_cell": {"a": 6.01, "b": 19.0, "gamma": 99.1}}}, "values": {"mean_surface_energy_J_per_m2": 0.39, "ionisation_energy_eV": [5.83, 5.55], "electron_affinity_eV": [4.69, 4.41], "ionisation_energy_hse06_eV": [6.21, 5.9], "electron_affinity_hse06_eV": [4.52, 4.21], "mean_tensile_surface_stress_averaged_over_directions_N_per_m": 0.0, "outer_atoms_move_out_from_slab_middle_A": [{"Se": -0.09}, {"Ag": -0.91}]}, "ground_state": {"method": "r²SCAN", "program": "dft", "energy_above_hull_meV_per_atom": 0, "magnetic_order": "none"}, "notes_on_the_results": {"notes": ["Relaxing forms new Ag–Ag bonds of 2.87 Å.", "It moves Ag atoms by up to 1.1 Å, so the values are of a face that has rearranged, and may no longer end as it was cut.", "Another cut of this face gives 0.36 J/m², as the mean of its two sides."]}, "run_times": {"this_property": ["The learned potential PET-OMat, first guess at the structure, which DFT may not use (24 atoms): 11 s on 4 vCPUs (AMD EPYC).", "The learned potential PET-OMat, screening and relaxations of candidate slabs, 4 runs: from 86 s (at most 128 atoms, 1 face) to 7.6 min (at most 128 atoms, 12 faces) on 16 vCPUs (AMD EPYC), summing to 16 min.", "r²SCAN single point, 20 runs (cell with vacuum): from 17 s (48 atoms, 2 k-points) to 2.8 min (120 atoms, 6 k-points) on 16 vCPUs (AMD EPYC), summing to 24 min.", "r²SCAN single point, 3 runs (24 atoms): from 37 s (24 k-points) to 76 s (40 k-points) on 4 vCPUs (AMD EPYC), summing to 2.9 min.", "r²SCAN relaxation in a fixed cell, 10 runs (cell with vacuum): from 30 s (48 atoms, 3 k-points, 5 steps) to 3.1 min (120 atoms, 3 k-points, 6 steps) on 16 vCPUs (AMD EPYC), summing to 15 min.", "r²SCAN single point with band energies, 5 runs (cell with vacuum): from 2.5 min (72 atoms, 8 k-points, bands at 11 k-points) to 9.8 min (120 atoms, 6 k-points, bands at 17 k-points) on 16 vCPUs (AMD EPYC), summing to 26 min.", "r²SCAN single point with band energies (24 atoms, 25 k-points, bands at 1 k-point): 28 s on 4 vCPUs (AMD EPYC).", "HSE06 single point with band energies (24 atoms, 25 k-points, bands at 1 k-point): 45 s on 32 vCPUs (AMD EPYC).", "HSE06 single point, 5 runs (2 k-points, cell with vacuum): from 85 s (48 atoms) to 3.3 min (72 atoms) on 16 vCPUs (AMD EPYC), summing to 13 min.", "Together these used 26 vCPU-hours.", "These runs were for 5 cuts of its faces together."]}}